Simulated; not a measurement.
{"series": "recombinative desorption, as the strain changes (reaction: Cl* + H* → HCl(g); crystal: Si₀.₂₅Ge₀.₇₅; face: (001)-2×1; cover of the other sites: H; at neighbouring atoms of two dimers in one row (Si–Cl and Si–H))", "what_changes": "the strain", "about": "These values are gathered from the members' own records, and the series may have further members that aren't given here. A pair of members is compared in the methods that have both. The methods disagree on it if two put it in opposite orders, each by more than any stated margin, and it's otherwise too close to tell if one is within that margin. Signs are counted likewise. A percentage is null where the mean size is within the margin. Agreement between methods doesn't show that they're right.", "quantities": [{"quantity": "the reaction energy, in eV", "methods_and_checks": ["Plane-wave PAW DFT on slabs in the DFT code, with no zero-point terms. A learned potential proposed the structures, r²SCAN+rVV10 converged them, and any other method is a single point on those. This sort of step missed our check against measurements. Against 6 measured barriers to the desorption of H₂ from Si, Ge and diamond, and of HCl and HBr from Ge, with zero-point terms added and the lowest of our mechanisms for each, r²SCAN+rVV10 was off by 0.33 eV on average (15% of their mean size), and too high in 4. On the same structures the error was 0.34 eV (15%) in HSE06-D3(BJ), 0.43 eV (19%) in rev-vdW-DF2, 0.49 eV (21%) in RPBE. Of 8 differences over 0.3 eV between those cases, r²SCAN+rVV10 had the right sign in 8, and was off by 0.63 eV (39%) on average. Most of the references rest on desorption peaks with an assumed prefactor, and are uncertain by about 15%. The largest misses, on diamond, are each for one mechanism. RPBE has no dispersion term, so can put a state that dispersion binds, as it does a large adsorbed molecule, far too high. The methods' agreement is therefore also counted without it."], "members": [{"member": "that of growth on Si", "r²SCAN+rVV10": 3.24, "HSE06-D3(BJ)": 3.23, "rev-vdW-DF2": 3.13, "RPBE": 2.79}, {"member": "none", "note": "Its own record lists a doubt.", "r²SCAN+rVV10": 3.19, "HSE06-D3(BJ)": 3.19, "rev-vdW-DF2": 3.09, "RPBE": 2.77}], "agreement": {"margin": 0.03, "all methods but RPBE": {"on_each_member's_sign": {"agree": 2, "disagree": 0}, "on_each_pair's_order": {"agree": 1, "disagree": 0}}, "all methods": {"on_each_member's_sign": {"agree": 2, "disagree": 0}, "on_each_pair's_order": {"agree": 0, "disagree": 0, "too_close_to_tell": 1}}, "HSE06-D3(BJ) against r²SCAN+rVV10": {"on_each_member's_sign": {"agree": 2, "disagree": 0}, "on_each_pair's_order": {"agree": 1, "disagree": 0}, "mean_difference": -0.005, "mean_absolute_difference_as_percent_of_the_mean_size": 0.2, "mean_absolute_difference_in_changes_between_members_as_percent_of_their_mean_size": 20.0}, "rev-vdW-DF2 against r²SCAN+rVV10": {"on_each_member's_sign": {"agree": 2, "disagree": 0}, "on_each_pair's_order": {"agree": 1, "disagree": 0}, "mean_difference": -0.105, "mean_absolute_difference_as_percent_of_the_mean_size": 3.3, "mean_absolute_difference_in_changes_between_members_as_percent_of_their_mean_size": 20.0}, "RPBE against r²SCAN+rVV10": {"on_each_member's_sign": {"agree": 2, "disagree": 0}, "on_each_pair's_order": {"agree": 0, "disagree": 0, "too_close_to_tell": 1}, "mean_difference": -0.435, "mean_absolute_difference_as_percent_of_the_mean_size": 13.5, "mean_absolute_difference_in_changes_between_members_as_percent_of_their_mean_size": 60.0}}}]}